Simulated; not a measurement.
{"film": "amorphous Ga–Zn oxide (Ga:Zn = 5:1)", "defect": "an oxygen vacancy", "method": "Plane-wave PAW DFT in VASP 6.6.1, with the potentials In_d, Ga_d_GW, Zn, O and H, at 450 eV, in a periodic amorphous cell of about 72 metal atoms, made self-consistent at the one k-point (¼, ¼, ¼). Each run begins with a rough one in PBEsol, which in a charged cell gives a BRMIX warning, as it starts from neutral atoms. Every run is a single point at a structure that r²SCAN relaxed in our DFT code, in a cell that a learned potential had quenched. A defect's structure is a minimum from a search about one site. It needn't be the lowest there, nor its charge the stable one. The cell has one defect for about 100 O, and a uniform background cancels any charge. Its O are matched to the perfect film's by the least movement, which also names any vacant site, and a distance from the defect is from the nearest of that site and its H. r²SCAN and LAK are meta-GGAs, and HSE06 is a screened hybrid. A shift is a core electron's binding energy, as XPS sees it, less its element's mean in the perfect cell. An initial-state shift has no hole, and is that of the depth of r²SCAN's 1s level, for the metals too. A shift with the hole comes from the cost in total energy of taking an electron from one atom's O 1s, In 3d, Ga 2p or Zn 2p shell and out of the cell, while the valence electrons relax, without spin, and the atoms and the other core electrons are held. That cost less the 1s level's depth is set against its mean over eight O, or two atoms of that metal, drawn at random from the perfect cell, and the difference is added to the initial-state shift. A defect's cell is aligned with the perfect one on the levels of the half of the atoms that lie furthest from the defect. The atoms described are any hydroxyl's O, the nearest metal to any H on metal and, where electrons are trapped, the nearby metal or pair of metals whose spheres gain most s electrons in r²SCAN. Beside an H, those must also match the metals that hold the electrons in our DFT code. If that leaves no O or no metal, the most changed one is added, which is that within 4 Å whose 1s level the defect moves most, up or down. In, Ga and Zn count as bonded to O within 2.65, 2.35 and 2.5 Å, and to H within 2.45, 2.2 and 2.25, and H to O within 1.3.", "film's_making": "The film is modelled by 8 cubic, periodic and stoichiometric cells of 174 atoms, with no surface and no hydrogen of their own. A learned potential cooled each from a melt, at 10 K/ps from 1,900 to 700 K, at no pressure. r²SCAN relaxed the cells to zero pressure, though a cube keeps a shear stress of about 1 GPa, and aged them: it put a vacancy (neutral, and +2) or a proton at each O, or a hydride beside each metal atom, relaxed, undid that and relaxed again, and kept any form that was over 0.04 eV lower with no O–O or metal–metal bond. A wider search can still find lower ones. A sputtered or ALD film isn't made so, and its structure may differ.", "known_errors": "An initial-state shift can have the wrong sign beside a defect: in our first 450 or so defects, r²SCAN's hole added 0.4 to 1.0 eV at a hydroxyl, and took 0.3 to 1.0 eV from a metal with trapped electrons, 0.2 ± 0.1 from a hydride's metal and 0.1 ± 0.2 from an O beside a vacancy. Beside a charged defect that was alone, with no free carriers, the shifts would be roughly 0.2 eV higher for each positive charge and lower for each negative one, which can be 100% of them, and that isn't added. The few drawn atoms leave the zero of the shifts with a hole unsure by about 0.04 eV, or 8% of a shift of 0.5 eV. In five defects' cells, a cutoff of 600 eV or four k-points moved r²SCAN's shifts by at most 0.01 eV, or 2% of their mean size. Between gases, such shifts were within about 5% of those of PySCF with all electrons, though each metal had only two or three gases. No larger cell was tried, and no second code has repeated a film.", "lab_check": "Against hydroxyls' measured O 1s shifts in eight crystalline hydroxides and oxyhydroxides, r²SCAN's were 14% (0.16 eV) off on average, mostly too small, which passes our bar of 25%. LAK's and HSE06's were 12% off. In amorphous InGaZnO₄, ZnGa₂O₄ and ZnAl₂O₄, seven separations of O 1s from a metal's line, less the same in that metal's own oxide, were 92% (0.23 eV) off in r²SCAN, which misses that bar, though the sources themselves scatter by 0.1 to 0.3 eV. The shifts of metal–metal bonds in GaSe and InSe had the right sign and were 33% too small, but are too few for a test. No shift at a vacancy or a hydride was checked.", "series": "XPS shifts: oxygen vacancies in amorphous Ga–Zn oxide (Ga:Zn = 5:1)", "cell": {"name": "cell 1, site 151", "atoms_with_no_defect": "Ga60 Zn12 O102", "side_Å": 12.77, "film's_density_g/cm³": 5.2}, "charge": "+2", "metals_about_the_vacant_site_in_the_perfect_film": "Ga4", "atoms_within_4_Å_of_the_defect_or_described_below,_by_their_numbers_in_this_cell,_xyz_in_Å": "the vacant site: 0.00 0.00 0.00; O 87: -1.04 1.26 0.87; Ga 25: -0.78 0.46 -1.68; O 111: -1.62 -1.06 -0.89; Ga 29: 2.11 0.13 -0.32; Ga 48: 0.10 0.65 2.10; O 145: 1.12 0.61 -1.81; O 157: -0.03 -1.21 1.97; Ga 16: -1.11 -1.99 0.66; O 150: 1.87 0.77 1.38; O 142: 2.54 -1.65 -0.17; O 105: -1.24 2.21 -1.87; O 168: -0.21 -3.46 -0.06; O 155: -0.98 -0.26 -3.42; Ga 41: -2.64 2.15 1.21; O 162: 1.07 -2.40 -2.50; O 91: 1.68 3.27 0.06; O 159: -3.41 1.54 -0.40; O 98: 3.65 0.94 -0.97; O 113: -2.64 -2.45 1.60; Zn 69: 1.94 2.89 1.96", "about_this_form": ["A wider search in r²SCAN has since found a lower form at this site and charge."], "atoms": [{"line": "O 1s of atom 145", "is": "the most changed O within 4 Å", "neighbours_(and_how_many_O_each_metal_has)": "Ga at 1.85 Å (4 O), Ga at 1.92 Å (4 O), Ga at 1.99 Å (4 O)", "from_the_defect_Å": 2.22, "in_the_perfect_film": "Ga at 1.85 Å (4 O), Ga at 1.93 Å (5 O), Ga at 1.98 Å (5 O)", "moved_from_there_Å": 0.33, "initial-state_shift_in_r²SCAN_eV": 1.04, "of_which_the_change_from_the_perfect_film_eV": 1.13, "shift_with_the_hole_eV": {"r²SCAN": 0.95, "LAK": 0.98, "HSE06": 0.99}}, {"line": "Ga 2p of atom 25", "is": "the most changed metal within 4 Å", "neighbours": "O at 1.82, 1.89, 1.91 and 1.92 Å; nearest metal Ga at 3.11 Å", "from_the_defect_Å": 1.91, "in_the_perfect_film": "O at 1.86, 1.90, 1.91, 1.98 and 2.02 Å; nearest metal Ga at 2.93 Å", "moved_from_there_Å": 0.17, "initial-state_shift_in_r²SCAN_eV": 0.57, "of_which_the_change_from_the_perfect_film_eV": 0.72, "shift_with_the_hole_eV": {"r²SCAN": 0.5, "LAK": 0.53, "HSE06": 0.55}}], "other_atoms_within_4_Å": {"columns": "the atom (and its neighbours), its distance from the defect in Å, its initial-state shift in r²SCAN, and the change in that from the perfect film, in eV", "rows": ["O 87 (Ga2, was Ga3) 1.85 -0.48 -0.27", "O 111 (Ga3) 2.13 0.91 1.09", "Ga 29 (4 O, was 5 O) 2.14 0.67 0.69", "Ga 48 (4 O, was 5 O) 2.20 0.47 0.28", "O 157 (Ga3) 2.31 0.66 0.66", "Ga 16 (4 O, was 5 O) 2.37 0.49 0.30", "O 150 (Ga2Zn2) 2.45 0.73 0.64", "O 142 (Ga3) 3.03 0.85 0.38", "O 105 (Ga3) 3.15 -0.10 0.12", "O 168 (Ga3) 3.47 0.30 0.13", "O 155 (Ga3) 3.56 0.20 0.19", "Ga 41 (5 O, was 4 O) 3.61 -0.14 -0.05", "O 162 (Ga3) 3.62 0.41 0.02", "O 91 (Ga2Zn) 3.67 0.49 0.10", "O 159 (Ga3) 3.76 -0.72 -0.46", "O 98 (Ga3) 3.90 0.83 0.48", "O 113 (Ga3) 3.94 0.33 0.28", "Zn 69 (5 O) 3.99 0.32 0.36"]}, "initial-state_shifts_in_r²SCAN_of_the_cell's_101_O": {"mean_change_from_the_perfect_film_of_the_14_within_4_Å_eV": 0.32, "greatest_eV": {"here": 1.04, "at_the_same_sites_in_the_perfect_film": 0.94}, "number_over_+0.8_eV": {"here": 9, "at_the_same_sites_in_the_perfect_film": 3}}, "rough_addition_to_the_shifts_beside_the_defect_if_it_were_alone,_with_no_background_or_free_carriers,_as_a_point_charge_in_the_film's_calculated_static_permittivity_eV": 0.47, "mean_seconds_for_one_hole_on_16_vCPUs,_with_the_last_two_starting_from_r²SCAN's_orbitals": {"the start in PBEsol": 286, "r²SCAN": 307, "LAK": 354, "HSE06": 3226}, "run_times": ["r²SCAN ground state, with core levels and field gradients, in VASP, 2 runs (173 to 174 atoms): 551 to 584 s each on 16 vCPUs (Intel Xeon).", "single points with a core hole in r²SCAN, then LAK, then HSE06, in VASP, 2 runs (173 atoms): 3,868 to 4,481 s each on 16 vCPUs (AMD EPYC).", "LAK ground state, with core levels and field gradients, in VASP (173 atoms): 770 s on 16 vCPUs (AMD EPYC).", "HSE06 ground state, with core levels and field gradients, in VASP (173 atoms): 3,353 s on 16 vCPUs (AMD EPYC)."]}